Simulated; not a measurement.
{"title": "A matched pair for the selective deposition of HfO₂: HfCp(NMe₂)₃, with no inhibitor, on nitrided Si and on SiO₂", "precursor": "HfCp(NMe₂)₃ [(cyclopentadienyl)tris(dimethylamido)hafnium]", "series": ["Selective deposition: HfCp(NMe₂)₃ [(cyclopentadienyl)tris(dimethylamido)hafnium], with no inhibitor, on two surfaces. The first is each member in turn, and the second is amorphous SiO₂ with 4.1 OH per nm²", "Selective deposition: each precursor, with no inhibitor, on two surfaces. The first is Si(100)-(2×1), with one NH₂ and one H on each dimer, and every NH₂ on the same side of the row, and the second is amorphous SiO₂ with 4.1 OH per nm²"], "method": "Plane-wave PAW DFT, on periodic slabs. Learned potentials quenched any glass and proposed the poses and paths, and r²SCAN+rVV10 refined the lowest, so it gives the structures, bond lengths and charges. The other functionals' energies are single points on those structures, with hybrids only where the slab has a gap. A lower pose or path may exist, and only a few sorts of first reaction were searched.", "known_errors": "Such calculations failed our test of whether they predict a measured selectivity. A kinetic rule, which we fixed beforehand, turned their energies into a call of growth on one surface, on the other, or with no selectivity. It was right for 22 of 50 published cases (44%), where always saying “no selectivity” is right for 25. Of the 25 selective cases it got 6 and had 3 backwards, and it called 9 of the other 25 selective. Where all the functionals agreed it was right for 19 of 38. On 24 further cases it got 11, as does that same guess. This tests the slabs, the energies and that rule together, and says nothing of any one energy's accuracy. The simpler comparisons of rates that are given here weren't tested themselves, and neither they nor the methods' agreement should be read as a forecast of whether or where a film grows. Each surface is one small, ideal patch, which is taken to stay as it is. A rate is that of the most reactive site that was found, however scarce, so a face with few such sites can seem as reactive as one with many. Steps, grain boundaries, dirt, later reactions, the precursor's decomposition in the gas and the growth of nuclei are left out, so a ratio of first steps' rates isn't a film's selectivity. This method's transition states missed our check against measurements: r²SCAN+rVV10 put 18 of 19, mostly of small molecules on silicon and metals, lower against the gas than experiments do, and was off by 0.38 eV on average (76% of their mean size, or 3.7 decades in a rate at 250 °C), and rev-vdW-DF2 by 0.30 eV (59%). A second check judged r²SCAN+rVV10's mean errors by pass marks that we fixed beforehand. Its measurements are mostly of small molecules, and its desorptions mostly of weakly bound ones, near 200 K. The 55 free-energy barriers to desorption from metals were 22% off, mostly too high, which passes, but is no better than guessing one value for all (rev-vdW-DF2 was 30% off, mostly too low, and misses). Without Au and Ag r²SCAN+rVV10's error is 32%, which would miss. The 31 on bare oxides and graphite were 18% off, which passes (rev-vdW-DF2 was 29% off, and misses). The 20 prefactors of desorption were 1.5 decades off, mostly too high, which only just passes, but is no better than guessing one value for all. The 16 free-energy barriers to a first reaction on metals were 26% off, mostly too low, which misses (rev-vdW-DF2 was 26% off, mostly too low, and misses). The 14 free-energy barriers to a layer's decomposition on metals were 51% off, mostly too high, which misses, and is no better than guessing one value for all (rev-vdW-DF2 was 50% off, and misses). The worst was four times too high, in a perfect layer that left its fragments no free site, and 3 more layers gave no value. The 10 chances that a precursor reacts at a collision were 4.2 decades off, too high in 8, which misses, and is no better than guessing one value for all (rev-vdW-DF2 was 4.0 decades off, too high in 8, and misses). About half of those references are our estimates from the dose that saturates a face, whereas the calculation is for its best site. The 12 chances that H₂ or CH₄ reacts at a collision with a metal were 1.6 decades off, too high in 12, which passes (rev-vdW-DF2 was 1.0 decades off, too high in 10, and passes). The 43 full layers' densities were 27% off, which misses. On metals the outcome was right for 42 of 43 molecules that react on heating, and 18 of 27 that leave whole, which misses. Another 5 of its slowest cases hadn't ended. No rate was checked for a precursor of Mo, Ru or Hf, on a native oxide, or for any precursor on a layer. The SiO₂ slab isn't in its lowest form. The values here count from the slab as it was prepared, unless they say otherwise.", "definitions": "Energies are electronic ones, in eV, with no zero-point term. A binding energy, a top and a reaction energy count from the surface and the molecule apart, and are negative where they lie lower. A reaction's top is its highest saddle, or what stands in for one, and its products may lie higher still. Its barrier is that top above the whole molecule's bound state, as it's given. No barrier was searched between that state and the gas or a path's start, so the desorption barrier is taken as the binding's size. A reaction's values are those of the site where its path was followed, and its product may lie lower at another. A table of the fastest reaction's rates takes each method's own fastest at each temperature. A star marks what is bound to the surface, and ·H a molecule or ligand that has taken up a hydrogen.", "rates": {"about": "Rates are by transition-state theory, from each named method's energies on r²SCAN+rVV10's structures, with a value for each temperature. The spread is the range of the methods' logarithms. rev-vdW-DF2 and optB88-vdW are close kin, so their agreement shows little. Gases are ideal, with their translation, rigid rotation, symmetry number and spin. Calculated vibrations are r²SCAN+rVV10's harmonic ones, of the whole molecule and of the surface's light atoms that it engages. A small imaginary one counts as real, and any under 50 cm⁻¹ is raised to that. Estimated vibrations come from a rule of ours, which turns a gas's rigid motions into soft vibrations and is fitted to calculated ones, so their prefactors are only typical ones. On 919 calculated states, most of them outside that fit, it misses the free energy's thermal part by 12% on average (about 13-fold in a rate at 280 °C), and by far more with bulky ligands, so it's shifted to match a like calculated state where there is one. Every site is taken to cover 0.2 nm², to match the calculated one, to ignore its neighbours and to trap each molecule that strikes it while it's empty. Desorption follows from that by detailed balance. “At once” marks a constant over kT/h, about 10¹³ s⁻¹, where this theory fails and no spread is given. A reaction's rate is how fast an unreacted site is converted for good, if that were its only reaction. A product can fall back until its by-product leaves, or until a further step uses it up, which is assumed to take a second. Only the time that a site spends unreacted is counted, so a rate can exceed that step's. The rate includes the wait for a molecule, so it can't exceed the collisions, and methods that all reach that limit may still differ on the barrier. Tunnelling, other conformers and a weakly bound molecule's free gliding are left out, so the spread isn't the whole error. These are single steps on an ideal face, and not rates of growth.", "celsius": [150, 250, 350], "pressures_Pa": {"precursor": 10}}, "surfaces": {"nitrided Si": {"is": "Si(100)-(2×1), with one NH₂ and one H on each dimer, and every NH₂ on the same side of the row", "slab's_band_edges_from_the_vacuum_eV": {"r²SCAN+rVV10": {"highest_filled": -4.52, "lowest_empty": -3.01}, "HSE06-D3(BJ)": {"highest_filled": -4.82, "lowest_empty": -2.85}}}, "SiO₂": {"is": "amorphous SiO₂ with 4.1 OH per nm²", "note": "This is one patch of 1.5 nm² of one glass, whose sites differ from each other and from other patches'. It has strained small rings, and hollows about 5 Å deep.", "slab's_band_edges_from_the_vacuum_eV": {"r²SCAN+rVV10": {"highest_filled": -8.15, "lowest_empty": -1.93}, "HSE06-D3(BJ)": {"highest_filled": -9.09, "lowest_empty": -1.75}}}}, "precursor_on_the_clean_surfaces": {"nitrided Si": {"cell": "1.18 nm², 88 atoms before the gas, 2×2 k-points and 510 eV", "whole_molecule": {"held_by": "1 hydrogen bond between its N and the face's H", "shortest_distances_Å": {"its N to the face's H": 2.24}, "binding_energy_eV": {"r²SCAN+rVV10": -0.77, "rev-vdW-DF2": -0.66, "optB88-vdW": -0.92, "HSE06-D3(BJ)": -0.82, "ωB97M-V": -0.87, "spread": "0.26 eV (34%)"}, "vibrations": "calculated", "desorption": {"log10_prefactor_per_second_at_250_C": 19.3, "log10_rate_constant_per_second": {"r²SCAN+rVV10": [11.4, 13.0, "at once"], "rev-vdW-DF2": [12.7, "at once", "at once"], "optB88-vdW": [9.6, 11.5, 12.7], "HSE06-D3(BJ)": [10.8, 12.5, "at once"], "ωB97M-V": [10.2, 12.0, "at once"], "spread": [3.1, null, null]}}}, "fastest_reaction_by_r²SCAN+rVV10_at_250_C": {"equation": "N–H* + HfCp(NMe₂)₃ → N–Hf(C₅H₅)(NMe₂)₂* + HNMe₂", "sort": "exchange of its NMe₂ with the face's N–H", "lengths_at_its_top_Å": {"N–H, parting": 1.26, "H–N, forming": 1.35, "Hf–N, forming": 2.41}, "barrier_eV": {"r²SCAN+rVV10": 0.53, "rev-vdW-DF2": 0.55, "optB88-vdW": 0.58, "HSE06-D3(BJ)": 0.56, "ωB97M-V": 0.6, "spread": "0.07 eV (13%)"}, "reaction_energy_with_the_by_product_in_the_gas_eV": {"r²SCAN+rVV10": -0.65, "rev-vdW-DF2": -0.57, "optB88-vdW": -0.74, "HSE06-D3(BJ)": -0.81, "ωB97M-V": -0.77, "spread": "0.24 eV (37%)"}, "desorption_barrier_of_the_by_product_eV": {"r²SCAN+rVV10": 0.18, "rev-vdW-DF2": 0.08, "optB88-vdW": 0.19, "HSE06-D3(BJ)": 0.07, "ωB97M-V": 0.26, "spread": "0.19 eV (106%)"}, "vibrations": "calculated", "log10_prefactor_per_second_at_250_C": 10.4}, "log10_rate_of_the_fastest_reaction_per_site_per_second": {"r²SCAN+rVV10": [-2.1, -2.7, -3.1], "rev-vdW-DF2": [-3.8, -4.0, -4.2], "optB88-vdW": [-1.0, -1.7, -2.3], "HSE06-D3(BJ)": [-1.9, -2.5, -2.9], "ωB97M-V": [-1.8, -2.4, -2.8], "spread": [2.8, 2.3, 1.9]}, "other_reactions": [{"equation": "Si–H* + HfCp(NMe₂)₃ → Si–Hf(C₅H₅)(NMe₂)₂* + HNMe₂", "doubts": ["Some of these results are doubtful; see the notes after them."], "r²SCAN+rVV10": {"reaction_energy_with_the_by_product_in_the_gas_eV": 0.1}, "notes_on_the_results": {"doubts": ["Another proposed path, which might be lower, came to nothing in DFT."]}}, {"equation": "N–H* + HfCp(NMe₂)₃ → N–Hf(NMe₂)₃* + CpH", "doubts": ["Some of these results are doubtful; see the notes after them."], "r²SCAN+rVV10": {"reaction_energy_with_the_by_product_in_the_gas_eV": 0.3, "the_same_with_the_product_settled_to_a_lower_form_which_the_rates_do_not_use_eV": 0.17}, "notes_on_the_results": {"doubts": ["A stretch of its way has no located saddle, and a higher one may lie there.", "On its path the molecule comes near its periodic image, so the values include that contact."]}}]}, "SiO₂": {"cell": "1.45 nm², 101 atoms before the gas, 1×1 k-points and 540 eV", "doubts": ["Some of these results are doubtful; see the notes after them."], "whole_molecule": {"held_by": "1 hydrogen bond between its N and the face's H", "shortest_distances_Å": {"its N to the face's H": 1.6}, "its_most_stretched_bond": "Hf–N, by 5%", "bader_charge_of_the_bound_molecule_e": 0.15, "binding_energy_eV": {"r²SCAN+rVV10": -1.3, "rev-vdW-DF2": -1.15, "optB88-vdW": -1.51, "HSE06-D3(BJ)": -1.37, "ωB97M-V": -1.32, "spread": "0.36 eV (28%)"}, "vibrations": "calculated", "desorption": {"log10_prefactor_per_second_at_250_C": 20.6, "log10_rate_constant_per_second": {"r²SCAN+rVV10": [6.2, 9.0, 10.9], "rev-vdW-DF2": [8.0, 10.4, 12.0], "optB88-vdW": [3.7, 6.9, 9.1], "HSE06-D3(BJ)": [5.4, 8.3, 10.3], "ωB97M-V": [6.0, 8.8, 10.7], "spread": [4.3, 3.5, 2.9]}}}, "fastest_reaction_by_r²SCAN+rVV10_at_250_C": {"equation": "O–H* + HfCp(NMe₂)₃ → O–Hf(C₅H₅)(NMe₂)₂* + HNMe₂", "sort": "exchange of its NMe₂ with the face's O–H", "lengths_at_its_top_Å": {"O–H, parting": 1.85, "H–N, forming": 1.02, "Hf–O, forming": 2.92}, "barrier_eV": "Its top lies below the bound state that is given.", "reaction_energy_with_the_by_product_in_the_gas_eV": {"r²SCAN+rVV10": -1.74, "rev-vdW-DF2": -1.66, "optB88-vdW": -1.95, "HSE06-D3(BJ)": -1.9, "ωB97M-V": -1.85, "spread": "0.29 eV (17%)"}, "desorption_barrier_of_the_by_product_eV": {"r²SCAN+rVV10": 0.58, "rev-vdW-DF2": 0.46, "optB88-vdW": 0.57, "HSE06-D3(BJ)": 0.44, "ωB97M-V": 0.62, "spread": "0.18 eV (31%)"}, "vibrations": "calculated"}, "log10_rate_of_the_fastest_reaction_per_site_per_second": {"r²SCAN+rVV10": [4.1, 4.1, 4.0], "rev-vdW-DF2": [4.1, 4.1, 4.0], "optB88-vdW": [4.1, 4.1, 4.0], "HSE06-D3(BJ)": [4.1, 4.1, 4.0], "ωB97M-V": [4.1, 4.1, 4.0], "spread": [0.0, 0.0, 0.0]}, "other_reactions": [{"equation": "O–H* + HfCp(NMe₂)₃ → O–Hf(NMe₂)₃* + CpH", "doubts": ["Some of these results are doubtful; see the notes after them."], "r²SCAN+rVV10": {"reaction_energy_with_the_by_product_in_the_gas_eV": -0.67}, "notes_on_the_results": {"doubts": ["Another proposed path, which might be lower, came to nothing in DFT."]}}], "notes_on_the_results": {"doubts": ["One of its paths starts from a minimum at about -1.8 eV in r²SCAN+rVV10, which lies below the bound molecule but wasn't counted as whole. A molecule that settles there is held more firmly, and may face higher barriers, than is given."]}}}, "comparison": {"about": "These are calculated steps on ideal slabs, and no forecast of whether or where a film grows, even where the methods agree. A rule that we built on such steps called 22 of 50 published cases of selective deposition rightly (44%), where always saying “no selectivity” gets 25. What follows comes from the same states as the rates above. The precursor's uptake is how often an empty site gains it for at least a second. Where the bound molecule stays that long, every collision is assumed to count, less any that a calculated saddle before that state turns back. Otherwise it's the collisions times the chance of its likeliest reaction that leaves its central atom there. It has a range where a product can fall back or carry that atom off, or where the whole molecule, if it ignored its neighbours, would fill most sites but leaves within a second, as the further step that uses that state up takes a second or no time. Where r²SCAN+rVV10 has a by-product leave within that second, its calculated exit is the further step, and gives no range.", "log10_of_the_precursor's_uptake_on_nitrided Si_over_that_on_SiO₂": {"r²SCAN+rVV10": [-6.3, -6.8, -7.1], "rev-vdW-DF2": [-7.9, -8.1, -8.2], "optB88-vdW": [-5.1, -5.8, -6.3], "HSE06-D3(BJ)": [-6.1, -6.6, -7.0], "ωB97M-V": [-5.9, -6.5, -6.9], "spread": [2.8, 2.3, 1.9]}, "at_250_C": "By r²SCAN+rVV10, on nitrided Si the precursor is taken up by reacting (N–H* + HfCp(NMe₂)₃ → N–Hf(C₅H₅)(NMe₂)₂* + HNMe₂), at about 10^-3 s⁻¹. On SiO₂ the precursor is taken up by reacting (O–H* + HfCp(NMe₂)₃ → O–Hf(C₅H₅)(NMe₂)₂* + HNMe₂), at about 10^4 s⁻¹. Its calculated uptake is at least tenfold faster on SiO₂ by all 5 methods."}, "run_times": {"about": "Measured hours of all the calculations that this pair draws on, most of which other records share. A card is a GPU.", "programs": ["dft", "dft", "PET-MAD-S 1.6.0", "dft-python", "simple-dftd3 1.7"], "r²SCAN+rVV10": {"core_hours": 597.97, "card_hours": 0.39}, "rev-vdW-DF2": {"core_hours": 19.56}, "optB88-vdW": {"core_hours": 15.98}, "HSE06-D3(BJ)": {"core_hours": 73.83, "card_hours": 0.08}, "ωB97M-V": {"core_hours": 183.3, "card_hours": 0.17}, "searches, and other runs": {"core_hours": 255.16, "card_hours": 0.2}}}